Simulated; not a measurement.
{"material": "amorphous Al₀.₆Zr₀.₄O₁.₇ on GaN", "family": "amorphous insulators on GaN and silicon carbide", "design": {"channel": "GaN", "host": "Al", "guest": "Zr", "share": 0.4, "nitrogen": 0}, "what": "one periodic stack of amorphous Al₀.₆Zr₀.₄O₁.₇ and GaN(0001), with two interfaces", "formula": "Al26Ga120Zr17H18N120O82", "method": "Quenched from the melt with the learned potential PET-MAD, and partly relaxed in r²SCAN with the channel's inner planes held. The barriers use this stack's line-up, HSE06 edges for the channel, and dielectric-dependent PBE0 edges for the vibrating glass. The channel is two mirrored halves, whose backs are capped with hydrogen and face each other across a gap.", "check_against_measurements": {"summary": "Barriers for holes were compared with 18 photoemission values from three groups, mostly of simple oxides on GaN. A change of insulator within one group's values was 0.63 eV off, against 1.03 eV for predicting no change, but among the metal oxides alone it was hardly better than predicting no change. Barriers for electrons failed the same check (1.6 eV off, no better than no change), and oxynitrides, the interface's own dipole and the other properties are unchecked.", "properties": {"barrier for holes": {"bar": "missed, with an error in a change of 0.63 eV, where 0.5 was allowed and predicting no change gives 1.03", "least_change_taken_as_resolved": "0.65 eV"}}, "failed": {"barrier for electrons": "an error in a change of 1.63 eV, against a bar of 0.50 and 1.60 for predicting no change"}}, "known_limit": "Against 12 measured cases on GaN and SiC, ten of this method's conduction edges were within about 0.8 eV, as often high as low. MgO's was about 3 eV too low, and that of an oxide of Al and Ti 1.5 eV too high. So a change in the barrier for electrons between insulators was no better than predicting none.", "caveats": ["By our own rule, a cell is partly crystallised if its cations' strongest Bragg peak is over half a perfect crystal's. Glassy ones have 0.15 to 0.4 of it, and some lie between.", "The hybrid's gaps of these glasses can miss those of real films by about 2 eV either way. Silica's is 9.9 eV against a measured 8.9 (Afanas'ev and Stesmans, 2000), and MgO's barriers on GaN are 2.3 eV for holes and 0.1 for electrons, against a measured 1.2 and 2.8 (Supardan and colleagues, 2019)."], "against_photoemission": "This very pair wasn't compared. In the check's Al₂O₃ on GaN, the insulator's conduction edge over the channel's valence edge is 0.13 eV above the median of 3 series of measurements (whose values span 0.8 eV), and the barrier for holes is within 0.1 eV of the median of 2 series of measurements (whose values span 0.8 eV). In the check's Al₀.₆₄Ti₀.₃₆O₁.₆₈ on GaN, the insulator's conduction edge over the channel's valence edge is 1.55 eV above one group's measured value, and the barrier for holes is 0.66 eV above one group's measured value. This design may miss by another amount.", "quench_ps": 13.8, "partly_crystallised": false, "strongest_bragg_peak_of_the_cations": 0.299, "barriers_ev": {"electrons": 1.877, "holes": 1.607}, "r2scan_gap_at_one_k_point_ev": 1.969, "largest_force_left_ev_angstrom": 0.063, "structure_from_learned_potential": {"lattice_angstrom": [[9.567, 5.524, 0.0], [-9.567, 5.524, 0.0], [0.0, 0.0, 45.722]], "sites_fractional": [["Ga", 0.9978, 0.5014, 0.6133], ["Ga", 0.1708, 0.8367, 0.6151], ["Ga", 0.0026, 0.0018, 0.6155], ["Ga", 0.1649, 0.3421, 0.6144], ["Ga", 0.3392, 0.6722, 0.6143], ["Ga", 0.3391, 0.1691, 0.614], ["Ga", 0.501, 0.4983, 0.6107], ["Ga", 0.67, 0.827, 0.6123], ["Ga", 0.5071, 0.001, 0.6151], ["Ga", 0.6653, 0.3319, 0.6136], ["Ga", 0.8333, 0.6635, 0.6147], ["Ga", 0.8358, 0.168, 0.6128], ["N", 0.1694, 0.6693, 0.6011], ["N", 0.3389, 0.0014, 0.6003], ["N", 0.1684, 0.1714, 0.6019], ["N", 0.3343, 0.5028, 0.5994], ["N", 0.5053, 0.8343, 0.5992], ["N", 0.4996, 0.3313, 0.5983], ["N", 0.6696, 0.6629, 0.5981], ["N", 0.8364, 0.9992, 0.6004], ["N", 0.6696, 0.1674, 0.5997], ["N", 0.8319, 0.4995, 0.5989], ["N", 0.0009, 0.8345, 0.6013], ["N", 0.9997, 0.3359, 0.5985], ["Ga", 0.1672, 0.6671, 0.5576], ["Ga", 0.3346, 0.0001, 0.5575], ["Ga", 0.167, 0.1676, 0.5579], ["Ga", 0.333, 0.5005, 0.5569], ["Ga", 0.5005, 0.8336, 0.557], ["Ga", 0.5001, 0.3326, 0.5563], ["Ga", 0.6676, 0.6662, 0.5562], ["Ga", 0.834, 0.9999, 0.5572], ["Ga", 0.6668, 0.1667, 0.5572], ["Ga", 0.8328, 0.4999, 0.5569], ["Ga", 0.9998, 0.8332, 0.5578], ["Ga", 0.0001, 0.3339, 0.5566], ["N", 0.0, 0.5, 0.5429], ["N", 0.1667, 0.8333, 0.5429], ["N", 0.0, 0.0, 0.5429], ["N", 0.1667, 0.3333, 0.5429], ["N", 0.3333, 0.6667, 0.5429], ["N", 0.3333, 0.1667, 0.5429], ["N", 0.5, 0.5, 0.5429], ["N", 0.6667, 0.8333, 0.5429], ["N", 0.5, 0.0, 0.5429], ["N", 0.6667, 0.3333, 0.5429], ["N", 0.8333, 0.6667, 0.5429], ["N", 0.8333, 0.1667, 0.5429], ["Ga", 0.0, 0.5, 0.5001], ["Ga", 0.1667, 0.8333, 0.5001], ["Ga", 0.0, 0.0, 0.5001], ["Ga", 0.1667, 0.3333, 0.5001], ["Ga", 0.3333, 0.6667, 0.5001], ["Ga", 0.3333, 0.1667, 0.5001], ["Ga", 0.5, 0.5, 0.5001], ["Ga", 0.6667, 0.8333, 0.5001], ["Ga", 0.5, 0.0, 0.5001], ["Ga", 0.6667, 0.3333, 0.5001], ["Ga", 0.8333, 0.6667, 0.5001], ["Ga", 0.8333, 0.1667, 0.5001], ["N", 0.1667, 0.6667, 0.4861], ["N", 0.3333, 1.0, 0.4861], ["N", 0.1667, 0.1667, 0.4861], ["N", 0.3333, 0.5, 0.4861], ["N", 0.5, 0.8333, 0.4861], ["N", 0.5, 0.3333, 0.4861], ["N", 0.6667, 0.6667, 0.4861], ["N", 0.8333, 1.0, 0.4861], ["N", 0.6667, 0.1667, 0.4861], ["N", 0.8333, 0.5, 0.4861], ["N", 0.0, 0.8333, 0.4861], ["N", 1.0, 0.3333, 0.4861], ["Ga", 0.1667, 0.6667, 0.4432], ["Ga", 0.3333, 1.0, 0.4432], ["Ga", 0.1667, 0.1667, 0.4432], ["Ga", 0.3333, 0.5, 0.4432], ["Ga", 0.5, 0.8333, 0.4432], ["Ga", 0.5, 0.3333, 0.4432], ["Ga", 0.6667, 0.6667, 0.4432], ["Ga", 0.8333, 1.0, 0.4432], ["Ga", 0.6667, 0.1667, 0.4432], ["Ga", 0.8333, 0.5, 0.4432], ["Ga", 0.0, 0.8333, 0.4432], ["Ga", 1.0, 0.3333, 0.4432], ["N", 0.0, 0.5, 0.4292], ["N", 0.1667, 0.8333, 0.4292], ["N", 0.0, 0.0, 0.4292], ["N", 0.1667, 0.3333, 0.4292], ["N", 0.3333, 0.6667, 0.4292], ["N", 0.3333, 0.1667, 0.4292], ["N", 0.5, 0.5, 0.4292], ["N", 0.6667, 0.8333, 0.4292], ["N", 0.5, 0.0, 0.4292], ["N", 0.6667, 0.3333, 0.4292], ["N", 0.8333, 0.6667, 0.4292], ["N", 0.8333, 0.1667, 0.4292], ["Ga", 0.0, 0.5, 0.3864], ["Ga", 0.1667, 0.8333, 0.3864], ["Ga", 0.0, 0.0, 0.3864], ["Ga", 0.1667, 0.3333, 0.3864], ["Ga", 0.3333, 0.6667, 0.3864], ["Ga", 0.3333, 0.1667, 0.3864], ["Ga", 0.5, 0.5, 0.3864], ["Ga", 0.6667, 0.8333, 0.3864], ["Ga", 0.5, 0.0, 0.3864], ["Ga", 0.6667, 0.3333, 0.3864], ["Ga", 0.8333, 0.6667, 0.3864], ["Ga", 0.8333, 0.1667, 0.3864], ["N", 0.1667, 0.6667, 0.3724], ["N", 0.3333, 1.0, 0.3724], ["N", 0.1667, 0.1667, 0.3724], ["N", 0.3333, 0.5, 0.3724], ["N", 0.5, 0.8333, 0.3724], ["N", 0.5, 0.3333, 0.3724], ["N", 0.6667, 0.6667, 0.3724], ["N", 0.8333, 1.0, 0.3724], ["N", 0.6667, 0.1667, 0.3724], ["N", 0.8333, 0.5, 0.3724], ["N", 0.0, 0.8333, 0.3724], ["N", 1.0, 0.3333, 0.3724], ["H", 0.3333, 1.0, 0.3501], ["H", 0.1667, 0.1667, 0.3501], ["H", 0.3333, 0.5, 0.3501], ["H", 0.5, 0.8333, 0.3501], ["H", 0.6667, 0.6667, 0.3501], ["H", 0.6667, 0.1667, 0.3501], ["H", 0.8333, 0.5, 0.3501], ["H", 0.0, 0.8333, 0.3501], ["H", 1.0, 0.3333, 0.3501], ["Ga", 0.0007, 0.4997, 0.0], ["Ga", 0.1677, 0.832, 0.0006], ["Ga", 0.9984, 0.9998, 0.0009], ["Ga", 0.1644, 0.3293, 0.002], ["Ga", 0.3308, 0.6614, 0.0006], ["Ga", 0.3296, 0.1629, 0.0013], ["Ga", 0.4987, 0.4986, 0.0015], ["Ga", 0.666, 0.8281, 0.0016], ["Ga", 0.4931, 0.9974, 0.9995], ["Ga", 0.6706, 0.3304, 0.9994], ["Ga", 0.8306, 0.66, 0.0002], ["Ga", 0.8268, 0.1563, 0.9999], ["N", 0.1663, 0.6648, 0.0147], ["N", 0.3314, 0.9979, 0.0151], ["N", 0.1645, 0.1635, 0.0157], ["N", 0.3314, 0.4968, 0.0153], ["N", 0.4976, 0.8317, 0.0128], ["N", 0.5017, 0.3303, 0.0126], ["N", 0.6662, 0.6619, 0.0154], ["N", 0.8316, 0.9962, 0.0154], ["N", 0.6626, 0.1611, 0.014], ["N", 0.8332, 0.4957, 0.0145], ["N", 0.9982, 0.8304, 0.0126], ["N", 0.9939, 0.3279, 0.0128], ["Ga", 0.1667, 0.6664, 0.057], ["Ga", 0.3334, 0.9997, 0.0572], ["Ga", 0.1664, 0.1661, 0.0575], ["Ga", 0.3333, 0.4999, 0.0574], ["Ga", 0.4997, 0.8335, 0.0563], ["Ga", 0.5008, 0.333, 0.0563], ["Ga", 0.6671, 0.6662, 0.0573], ["Ga", 0.8335, 1.0, 0.0573], ["Ga", 0.6662, 0.166, 0.0565], ["Ga", 0.8333, 0.4993, 0.0568], ["Ga", 0.9997, 0.8329, 0.0563], ["Ga", 0.9987, 0.3326, 0.0564], ["N", 0.0, 0.5, 0.0708], ["N", 0.1667, 0.8333, 0.0708], ["N", 0.0, 0.0, 0.0708], ["N", 0.1667, 0.3333, 0.0708], ["N", 0.3333, 0.6667, 0.0708], ["N", 0.3333, 0.1667, 0.0708], ["N", 0.5, 0.5, 0.0708], ["N", 0.6667, 0.8333, 0.0708], ["N", 0.5, 0.0, 0.0708], ["N", 0.6667, 0.3333, 0.0708], ["N", 0.8333, 0.6667, 0.0708], ["N", 0.8333, 0.1667, 0.0708], ["Ga", 0.0, 0.5, 0.1136], ["Ga", 0.1667, 0.8333, 0.1136], ["Ga", 0.0, 0.0, 0.1136], ["Ga", 0.1667, 0.3333, 0.1136], ["Ga", 0.3333, 0.6667, 0.1136], ["Ga", 0.3333, 0.1667, 0.1136], ["Ga", 0.5, 0.5, 0.1136], ["Ga", 0.6667, 0.8333, 0.1136], ["Ga", 0.5, 0.0, 0.1136], ["Ga", 0.6667, 0.3333, 0.1136], ["Ga", 0.8333, 0.6667, 0.1136], ["Ga", 0.8333, 0.1667, 0.1136], ["N", 0.1667, 0.6667, 0.1276], ["N", 0.3333, 1.0, 0.1276], ["N", 0.1667, 0.1667, 0.1276], ["N", 0.3333, 0.5, 0.1276], ["N", 0.5, 0.8333, 0.1276], ["N", 0.5, 0.3333, 0.1276], ["N", 0.6667, 0.6667, 0.1276], ["N", 0.8333, 1.0, 0.1276], ["N", 0.6667, 0.1667, 0.1276], ["N", 0.8333, 0.5, 0.1276], ["N", 0.0, 0.8333, 0.1276], ["N", 1.0, 0.3333, 0.1276], ["Ga", 0.1667, 0.6667, 0.1704], ["Ga", 0.3333, 1.0, 0.1704], ["Ga", 0.1667, 0.1667, 0.1704], ["Ga", 0.3333, 0.5, 0.1704], ["Ga", 0.5, 0.8333, 0.1704], ["Ga", 0.5, 0.3333, 0.1704], ["Ga", 0.6667, 0.6667, 0.1704], ["Ga", 0.8333, 1.0, 0.1704], ["Ga", 0.6667, 0.1667, 0.1704], ["Ga", 0.8333, 0.5, 0.1704], ["Ga", 0.0, 0.8333, 0.1704], ["Ga", 1.0, 0.3333, 0.1704], ["N", 0.0, 0.5, 0.1844], ["N", 0.1667, 0.8333, 0.1844], ["N", 0.0, 0.0, 0.1844], ["N", 0.1667, 0.3333, 0.1844], ["N", 0.3333, 0.6667, 0.1844], ["N", 0.3333, 0.1667, 0.1844], ["N", 0.5, 0.5, 0.1844], ["N", 0.6667, 0.8333, 0.1844], ["N", 0.5, 0.0, 0.1844], ["N", 0.6667, 0.3333, 0.1844], ["N", 0.8333, 0.6667, 0.1844], ["N", 0.8333, 0.1667, 0.1844], ["Ga", 0.0, 0.5, 0.2272], ["Ga", 0.1667, 0.8333, 0.2272], ["Ga", 0.0, 0.0, 0.2272], ["Ga", 0.1667, 0.3333, 0.2272], ["Ga", 0.3333, 0.6667, 0.2272], ["Ga", 0.3333, 0.1667, 0.2272], ["Ga", 0.5, 0.5, 0.2272], ["Ga", 0.6667, 0.8333, 0.2272], ["Ga", 0.5, 0.0, 0.2272], ["Ga", 0.6667, 0.3333, 0.2272], ["Ga", 0.8333, 0.6667, 0.2272], ["Ga", 0.8333, 0.1667, 0.2272], ["N", 0.1667, 0.6667, 0.2412], ["N", 0.3333, 1.0, 0.2412], ["N", 0.1667, 0.1667, 0.2412], ["N", 0.3333, 0.5, 0.2412], ["N", 0.5, 0.8333, 0.2412], ["N", 0.5, 0.3333, 0.2412], ["N", 0.6667, 0.6667, 0.2412], ["N", 0.8333, 1.0, 0.2412], ["N", 0.6667, 0.1667, 0.2412], ["N", 0.8333, 0.5, 0.2412], ["N", 0.0, 0.8333, 0.2412], ["N", 1.0, 0.3333, 0.2412], ["H", 0.3333, 1.0, 0.2635], ["H", 0.1667, 0.1667, 0.2635], ["H", 0.3333, 0.5, 0.2635], ["H", 0.5, 0.8333, 0.2635], ["H", 0.6667, 0.6667, 0.2635], ["H", 0.6667, 0.1667, 0.2635], ["H", 0.8333, 0.5, 0.2635], ["H", 0.0, 0.8333, 0.2635], ["H", 1.0, 0.3333, 0.2635], ["Zr", 0.3472, 0.517, 0.6777], ["O", 0.1955, 0.041, 0.773], ["O", 0.7059, 0.5124, 0.9092], ["O", 0.6979, 0.3291, 0.8562], ["Zr", 0.5633, 0.8503, 0.6771], ["O", 0.922, 0.1105, 0.8033], ["O", 0.0443, 0.0943, 0.8595], ["O", 0.2009, 0.84, 0.9607], ["O", 0.8054, 0.6163, 0.9607], ["O", 0.4858, 0.809, 0.8104], ["Zr", 0.843, 0.4828, 0.9302], ["Al", 0.6545, 0.6215, 0.6719], ["O", 0.4631, 0.1762, 0.7078], ["O", 0.9001, 0.3702, 0.9007], ["Al", 0.1598, 0.162, 0.9437], ["O", 0.8871, 0.0823, 0.9104], ["Al", 0.1811, 0.5537, 0.7453], ["O", 0.9604, 0.4832, 0.6527], ["Al", 0.1999, 0.2977, 0.7174], ["O", 0.4336, 0.3393, 0.8556], ["O", 0.0222, 0.0216, 0.6588], ["O", 0.0117, 0.5304, 0.96], ["O", 0.2563, 0.7337, 0.8517], ["Al", 0.5464, 0.0853, 0.7228], ["O", 0.314, 0.3464, 0.7511], ["Al", 0.909, 0.7313, 0.7968], ["O", 0.8636, 0.2053, 0.8584], ["O", 0.0302, 0.2362, 0.6988], ["O", 0.2135, 0.7296, 0.7441], ["O", 0.2908, 0.1374, 0.9621], ["Al", 0.0563, 0.9691, 0.7443], ["O", 0.5229, 0.9117, 0.719], ["Al", 0.5625, 0.1658, 0.8744], ["O", 0.9197, 0.5588, 0.855], ["Zr", 0.0796, 0.7453, 0.8689], ["Al", 0.2039, 0.9606, 0.8063], ["O", 0.8422, 0.3457, 0.6936], ["O", 0.2058, 0.3451, 0.8661], ["O", 0.7231, 0.1574, 0.7347], ["Al", 0.4017, 0.8758, 0.8333], ["O", 0.6512, 0.4774, 0.6932], ["O", 0.4987, 0.4907, 0.6512], ["O", 0.4647, 0.2862, 0.7916], ["Al", 0.8909, 0.3837, 0.8603], ["O", 0.265, 0.2944, 0.9162], ["O", 0.9049, 0.9919, 0.7479], ["Zr", 0.0425, 0.2409, 0.8324], ["O", 0.9693, 0.8298, 0.8739], ["O", 0.3465, 0.3425, 0.6932], ["O", 0.012, 0.4372, 0.757], ["Al", 0.0575, 0.7306, 0.7328], ["O", 0.7755, 0.1001, 0.9601], ["Al", 0.9828, 0.3479, 0.6714], ["O", 0.6573, 0.1407, 0.9063], ["O", 0.1541, 0.0408, 0.9141], ["Zr", 0.3144, 0.013, 0.9295], ["O", 0.6961, 0.8214, 0.9628], ["Zr", 0.6066, 0.7262, 0.8219], ["Zr", 0.8694, 0.9321, 0.877], ["Al", 0.3535, 0.4672, 0.7795], ["O", 0.441, 0.039, 0.7549], ["O", 0.4928, 0.5616, 0.9054], ["O", 0.1001, 0.8848, 0.7142], ["O", 0.7704, 0.9733, 0.6966], ["Zr", 0.1776, 0.6804, 0.9344], ["O", 0.2516, 0.3465, 0.8087], ["Al", 0.8268, 0.9732, 0.943], ["O", 0.7066, 0.3134, 0.9591], ["O", 0.4964, 0.5218, 0.9614], ["O", 0.6589, 0.3788, 0.7529], ["O", 0.6465, 0.3307, 0.6532], ["Al", 0.6532, 0.1435, 0.9453], ["O", 0.6569, 0.9186, 0.7671], ["Al", 0.3557, 0.2718, 0.8205], ["O", 0.1796, 0.8724, 0.6545], ["Zr", 0.2443, 0.1825, 0.8787], ["O", 0.6668, 0.597, 0.851], ["O", 0.01, 0.6402, 0.909], ["O", 0.3787, 0.6922, 0.6547], ["Zr", 0.6707, 0.6435, 0.9338], ["O", 0.9831, 0.7845, 0.762], ["O", 0.9294, 0.58, 0.7174], ["Al", 0.5077, 0.5103, 0.8697], ["O", 0.4191, 0.152, 0.8959], ["Al", 0.7492, 0.5029, 0.843], ["O", 0.7047, 0.8678, 0.8524], ["O", 0.3235, 0.8988, 0.8012], ["Al", 0.6197, 0.45, 0.7822], ["O", 0.3544, 0.1747, 0.6548], ["O", 0.2339, 0.562, 0.906], ["O", 0.5349, 0.5509, 0.7899], ["Al", 0.7392, 0.003, 0.7328], ["O", 0.8828, 0.1817, 0.652], ["O", 0.7775, 0.5457, 0.8041], ["Zr", 0.2409, 0.5414, 0.8621], ["O", 0.2601, 0.0975, 0.833], ["O", 0.0547, 0.436, 0.8405], ["Al", 0.8321, 0.1891, 0.896], ["Al", 0.4985, 0.3222, 0.6768], ["O", 0.5381, 0.6593, 0.6956], ["O", 0.1592, 0.4013, 0.653], ["Al", 0.9223, 0.0858, 0.6773], ["Zr", 0.1905, 0.0176, 0.6783], ["O", 0.3098, 0.6349, 0.9604], ["O", 0.6835, 0.7933, 0.6518], ["O", 0.2526, 0.8434, 0.9042], ["O", 0.1783, 0.321, 0.9623], ["O", 0.9936, 0.035, 0.961], ["Zr", 0.8362, 0.3863, 0.7358], ["O", 0.3229, 0.6045, 0.7702], ["O", 0.4353, 0.5976, 0.849], ["O", 0.0556, 0.8087, 0.8204], ["O", 0.5, 0.023, 0.8527], ["O", 0.7923, 0.8314, 0.9158], ["Al", 0.8253, 0.9634, 0.7826], ["Zr", 0.3271, 0.4822, 0.9351], ["Zr", 0.4198, 0.8451, 0.7677], ["O", 0.2239, 0.4818, 0.7148], ["O", 0.4854, 0.0303, 0.9585], ["O", 0.8024, 0.8101, 0.8005], ["Zr", 0.3725, 0.1901, 0.7491], ["Al", 0.8014, 0.4721, 0.6731], ["O", 0.5448, 0.9872, 0.6536], ["O", 0.1798, 0.1251, 0.7228], ["O", 0.8107, 0.6324, 0.6549]]}, "structure_after_r2scan": {"lattice_angstrom": [[9.567, 5.524, 0.0], [-9.567, 5.524, 0.0], [0.0, 0.0, 45.722]], "sites_fractional": [["Ga", 0.9989, 0.5026, 0.6133], ["Ga", 0.1718, 0.8384, 0.6148], ["Ga", 0.0036, 0.0031, 0.6151], ["Ga", 0.1659, 0.343, 0.6142], ["Ga", 0.3402, 0.6733, 0.6141], ["Ga", 0.3403, 0.1704, 0.6137], ["Ga", 0.5021, 0.4995, 0.6106], ["Ga", 0.6708, 0.8285, 0.6123], ["Ga", 0.5083, 0.0018, 0.6149], ["Ga", 0.6669, 0.3337, 0.6134], ["Ga", 0.8343, 0.6649, 0.6144], ["Ga", 0.837, 0.1692, 0.6126], ["N", 0.1705, 0.6706, 0.6011], ["N", 0.3403, 0.0027, 0.6002], ["N", 0.1697, 0.1724, 0.6017], ["N", 0.3354, 0.5041, 0.5994], ["N", 0.5063, 0.8353, 0.599], ["N", 0.5011, 0.3329, 0.5982], ["N", 0.6704, 0.6644, 0.5981], ["N", 0.8373, 0.0004, 0.6002], ["N", 0.6708, 0.1688, 0.5997], ["N", 0.8334, 0.5011, 0.5988], ["N", 0.0021, 0.836, 0.6011], ["N", 0.0009, 0.3373, 0.5984], ["Ga", 0.1673, 0.6673, 0.5576], ["Ga", 0.3348, 0.0004, 0.5575], ["Ga", 0.1671, 0.1678, 0.5579], ["Ga", 0.3331, 0.5007, 0.5569], ["Ga", 0.5007, 0.8337, 0.5569], ["Ga", 0.5003, 0.3328, 0.5563], ["Ga", 0.6677, 0.6665, 0.5562], ["Ga", 0.8341, 0.0001, 0.5572], ["Ga", 0.6669, 0.1669, 0.5572], ["Ga", 0.833, 0.5001, 0.5569], ["Ga", 0.9999, 0.8334, 0.5577], ["Ga", 0.0002, 0.3341, 0.5566], ["N", 0.0, 0.5, 0.5429], ["N", 0.1667, 0.8333, 0.5429], ["N", 0.0, 0.0, 0.5429], ["N", 0.1667, 0.3333, 0.5429], ["N", 0.3333, 0.6667, 0.5429], ["N", 0.3333, 0.1667, 0.5429], ["N", 0.5, 0.5, 0.5429], ["N", 0.6667, 0.8333, 0.5429], ["N", 0.5, 0.0, 0.5429], ["N", 0.6667, 0.3333, 0.5429], ["N", 0.8333, 0.6667, 0.5429], ["N", 0.8333, 0.1667, 0.5429], ["Ga", 0.0, 0.5, 0.5001], ["Ga", 0.1667, 0.8333, 0.5001], ["Ga", 0.0, 0.0, 0.5001], ["Ga", 0.1667, 0.3333, 0.5001], ["Ga", 0.3333, 0.6667, 0.5001], ["Ga", 0.3333, 0.1667, 0.5001], ["Ga", 0.5, 0.5, 0.5001], ["Ga", 0.6667, 0.8333, 0.5001], ["Ga", 0.5, 0.0, 0.5001], ["Ga", 0.6667, 0.3333, 0.5001], ["Ga", 0.8333, 0.6667, 0.5001], ["Ga", 0.8333, 0.1667, 0.5001], ["N", 0.1667, 0.6667, 0.4861], ["N", 0.3333, 1.0, 0.4861], ["N", 0.1667, 0.1667, 0.4861], ["N", 0.3333, 0.5, 0.4861], ["N", 0.5, 0.8333, 0.4861], ["N", 0.5, 0.3333, 0.4861], ["N", 0.6667, 0.6667, 0.4861], ["N", 0.8333, 1.0, 0.4861], ["N", 0.6667, 0.1667, 0.4861], ["N", 0.8333, 0.5, 0.4861], ["N", 0.0, 0.8333, 0.4861], ["N", 1.0, 0.3333, 0.4861], ["Ga", 0.1667, 0.6667, 0.4432], ["Ga", 0.3333, 1.0, 0.4432], ["Ga", 0.1667, 0.1667, 0.4432], ["Ga", 0.3333, 0.5, 0.4432], ["Ga", 0.5, 0.8333, 0.4432], ["Ga", 0.5, 0.3333, 0.4432], ["Ga", 0.6667, 0.6667, 0.4432], ["Ga", 0.8333, 1.0, 0.4432], ["Ga", 0.6667, 0.1667, 0.4432], ["Ga", 0.8333, 0.5, 0.4432], ["Ga", 0.0, 0.8333, 0.4432], ["Ga", 1.0, 0.3333, 0.4432], ["N", 0.0, 0.5, 0.4292], ["N", 0.1667, 0.8333, 0.4292], ["N", 0.0, 0.0, 0.4292], ["N", 0.1667, 0.3333, 0.4292], ["N", 0.3333, 0.6667, 0.4292], ["N", 0.3333, 0.1667, 0.4292], ["N", 0.5, 0.5, 0.4292], ["N", 0.6667, 0.8333, 0.4292], ["N", 0.5, 0.0, 0.4292], ["N", 0.6667, 0.3333, 0.4292], ["N", 0.8333, 0.6667, 0.4292], ["N", 0.8333, 0.1667, 0.4292], ["Ga", 0.0, 0.5, 0.3864], ["Ga", 0.1667, 0.8333, 0.3864], ["Ga", 0.0, 0.0, 0.3864], ["Ga", 0.1667, 0.3333, 0.3864], ["Ga", 0.3333, 0.6667, 0.3864], ["Ga", 0.3333, 0.1667, 0.3864], ["Ga", 0.5, 0.5, 0.3864], ["Ga", 0.6667, 0.8333, 0.3864], ["Ga", 0.5, 0.0, 0.3864], ["Ga", 0.6667, 0.3333, 0.3864], ["Ga", 0.8333, 0.6667, 0.3864], ["Ga", 0.8333, 0.1667, 0.3864], ["N", 0.1667, 0.6667, 0.3724], ["N", 0.3333, 1.0, 0.3724], ["N", 0.1667, 0.1667, 0.3724], ["N", 0.3333, 0.5, 0.3724], ["N", 0.5, 0.8333, 0.3724], ["N", 0.5, 0.3333, 0.3724], ["N", 0.6667, 0.6667, 0.3724], ["N", 0.8333, 1.0, 0.3724], ["N", 0.6667, 0.1667, 0.3724], ["N", 0.8333, 0.5, 0.3724], ["N", 0.0, 0.8333, 0.3724], ["N", 1.0, 0.3333, 0.3724], ["H", 0.3333, 1.0, 0.3501], ["H", 0.1667, 0.1667, 0.3501], ["H", 0.3333, 0.5, 0.3501], ["H", 0.5, 0.8333, 0.3501], ["H", 0.6667, 0.6667, 0.3501], ["H", 0.6667, 0.1667, 0.3501], ["H", 0.8333, 0.5, 0.3501], ["H", 0.0, 0.8333, 0.3501], ["H", 1.0, 0.3333, 0.3501], ["Ga", 0.999, 0.5013, 0.9996], ["Ga", 0.1666, 0.8337, 0.0002], ["Ga", 0.9973, 0.0017, 0.0006], ["Ga", 0.163, 0.331, 0.0017], ["Ga", 0.3291, 0.6629, 0.0004], ["Ga", 0.3283, 0.1645, 0.001], ["Ga", 0.4975, 0.5007, 0.0011], ["Ga", 0.6647, 0.8301, 0.0011], ["Ga", 0.4919, 0.999, 0.9991], ["Ga", 0.669, 0.3317, 0.999], ["Ga", 0.829, 0.6614, 0.9998], ["Ga", 0.8256, 0.1581, 0.9996], ["N", 0.1647, 0.6662, 0.0145], ["N", 0.3304, 0.9997, 0.0148], ["N", 0.1635, 0.1652, 0.0155], ["N", 0.3302, 0.4983, 0.015], ["N", 0.4963, 0.8332, 0.0126], ["N", 0.5006, 0.3323, 0.0124], ["N", 0.6652, 0.664, 0.015], ["N", 0.8306, 0.998, 0.0151], ["N", 0.6616, 0.1627, 0.0137], ["N", 0.8316, 0.497, 0.0142], ["N", 0.9969, 0.8319, 0.0125], ["N", 0.9928, 0.3297, 0.0126], ["Ga", 0.1664, 0.6666, 0.0568], ["Ga", 0.3333, 0.9999, 0.057], ["Ga", 0.1662, 0.1664, 0.0574], ["Ga", 0.3331, 0.5, 0.0573], ["Ga", 0.4995, 0.8337, 0.0562], ["Ga", 0.5006, 0.3333, 0.0562], ["Ga", 0.6669, 0.6664, 0.0571], ["Ga", 0.8333, 0.0002, 0.0572], ["Ga", 0.666, 0.1661, 0.0564], ["Ga", 0.8331, 0.4995, 0.0567], ["Ga", 0.9995, 0.8331, 0.0562], ["Ga", 0.9985, 0.3328, 0.0562], ["N", 0.0, 0.5, 0.0708], ["N", 0.1667, 0.8333, 0.0708], ["N", 0.0, 0.0, 0.0708], ["N", 0.1667, 0.3333, 0.0708], ["N", 0.3333, 0.6667, 0.0708], ["N", 0.3333, 0.1667, 0.0708], ["N", 0.5, 0.5, 0.0708], ["N", 0.6667, 0.8333, 0.0708], ["N", 0.5, 0.0, 0.0708], ["N", 0.6667, 0.3333, 0.0708], ["N", 0.8333, 0.6667, 0.0708], ["N", 0.8333, 0.1667, 0.0708], ["Ga", 0.0, 0.5, 0.1136], ["Ga", 0.1667, 0.8333, 0.1136], ["Ga", 0.0, 0.0, 0.1136], ["Ga", 0.1667, 0.3333, 0.1136], ["Ga", 0.3333, 0.6667, 0.1136], ["Ga", 0.3333, 0.1667, 0.1136], ["Ga", 0.5, 0.5, 0.1136], ["Ga", 0.6667, 0.8333, 0.1136], ["Ga", 0.5, 0.0, 0.1136], ["Ga", 0.6667, 0.3333, 0.1136], ["Ga", 0.8333, 0.6667, 0.1136], ["Ga", 0.8333, 0.1667, 0.1136], ["N", 0.1667, 0.6667, 0.1276], ["N", 0.3333, 1.0, 0.1276], ["N", 0.1667, 0.1667, 0.1276], ["N", 0.3333, 0.5, 0.1276], ["N", 0.5, 0.8333, 0.1276], ["N", 0.5, 0.3333, 0.1276], ["N", 0.6667, 0.6667, 0.1276], ["N", 0.8333, 1.0, 0.1276], ["N", 0.6667, 0.1667, 0.1276], ["N", 0.8333, 0.5, 0.1276], ["N", 0.0, 0.8333, 0.1276], ["N", 1.0, 0.3333, 0.1276], ["Ga", 0.1667, 0.6667, 0.1704], ["Ga", 0.3333, 1.0, 0.1704], ["Ga", 0.1667, 0.1667, 0.1704], ["Ga", 0.3333, 0.5, 0.1704], ["Ga", 0.5, 0.8333, 0.1704], ["Ga", 0.5, 0.3333, 0.1704], ["Ga", 0.6667, 0.6667, 0.1704], ["Ga", 0.8333, 1.0, 0.1704], ["Ga", 0.6667, 0.1667, 0.1704], ["Ga", 0.8333, 0.5, 0.1704], ["Ga", 0.0, 0.8333, 0.1704], ["Ga", 1.0, 0.3333, 0.1704], ["N", 0.0, 0.5, 0.1844], ["N", 0.1667, 0.8333, 0.1844], ["N", 0.0, 0.0, 0.1844], ["N", 0.1667, 0.3333, 0.1844], ["N", 0.3333, 0.6667, 0.1844], ["N", 0.3333, 0.1667, 0.1844], ["N", 0.5, 0.5, 0.1844], ["N", 0.6667, 0.8333, 0.1844], ["N", 0.5, 0.0, 0.1844], ["N", 0.6667, 0.3333, 0.1844], ["N", 0.8333, 0.6667, 0.1844], ["N", 0.8333, 0.1667, 0.1844], ["Ga", 0.0, 0.5, 0.2272], ["Ga", 0.1667, 0.8333, 0.2272], ["Ga", 0.0, 0.0, 0.2272], ["Ga", 0.1667, 0.3333, 0.2272], ["Ga", 0.3333, 0.6667, 0.2272], ["Ga", 0.3333, 0.1667, 0.2272], ["Ga", 0.5, 0.5, 0.2272], ["Ga", 0.6667, 0.8333, 0.2272], ["Ga", 0.5, 0.0, 0.2272], ["Ga", 0.6667, 0.3333, 0.2272], ["Ga", 0.8333, 0.6667, 0.2272], ["Ga", 0.8333, 0.1667, 0.2272], ["N", 0.1667, 0.6667, 0.2412], ["N", 0.3333, 1.0, 0.2412], ["N", 0.1667, 0.1667, 0.2412], ["N", 0.3333, 0.5, 0.2412], ["N", 0.5, 0.8333, 0.2412], ["N", 0.5, 0.3333, 0.2412], ["N", 0.6667, 0.6667, 0.2412], ["N", 0.8333, 1.0, 0.2412], ["N", 0.6667, 0.1667, 0.2412], ["N", 0.8333, 0.5, 0.2412], ["N", 0.0, 0.8333, 0.2412], ["N", 1.0, 0.3333, 0.2412], ["H", 0.3333, 1.0, 0.2635], ["H", 0.1667, 0.1667, 0.2635], ["H", 0.3333, 0.5, 0.2635], ["H", 0.5, 0.8333, 0.2635], ["H", 0.6667, 0.6667, 0.2635], ["H", 0.6667, 0.1667, 0.2635], ["H", 0.8333, 0.5, 0.2635], ["H", 0.0, 0.8333, 0.2635], ["H", 1.0, 0.3333, 0.2635], ["Zr", 0.3474, 0.5185, 0.6776], ["O", 0.1982, 0.0438, 0.7727], ["O", 0.7038, 0.5181, 0.9086], ["O", 0.6947, 0.3296, 0.8556], ["Zr", 0.5621, 0.8519, 0.6776], ["O", 0.9225, 0.1151, 0.8028], ["O", 0.0433, 0.0974, 0.8589], ["O", 0.1967, 0.8426, 0.9603], ["O", 0.8023, 0.62, 0.9602], ["O", 0.4876, 0.8116, 0.8092], ["Zr", 0.8386, 0.486, 0.9299], ["Al", 0.6556, 0.6249, 0.6718], ["O", 0.4654, 0.1788, 0.7073], ["O", 0.8961, 0.3732, 0.9003], ["Al", 0.1588, 0.1664, 0.9435], ["O", 0.8872, 0.0864, 0.91], ["Al", 0.178, 0.5554, 0.7447], ["O", 0.9622, 0.4845, 0.6526], ["Al", 0.2009, 0.299, 0.7174], ["O", 0.4304, 0.3419, 0.8558], ["O", 0.0233, 0.0237, 0.6582], ["O", 0.0071, 0.5313, 0.9595], ["O", 0.2559, 0.737, 0.8509], ["Al", 0.5447, 0.0847, 0.7224], ["O", 0.3128, 0.3485, 0.7511], ["Al", 0.909, 0.7333, 0.7964], ["O", 0.862, 0.2084, 0.8582], ["O", 0.0305, 0.2348, 0.6986], ["O", 0.2103, 0.7306, 0.7424], ["O", 0.2905, 0.1423, 0.9616], ["Al", 0.0614, 0.9735, 0.7441], ["O", 0.5104, 0.9089, 0.7186], ["Al", 0.5599, 0.1657, 0.8739], ["O", 0.9168, 0.5606, 0.8543], ["Zr", 0.0781, 0.7471, 0.8683], ["Al", 0.2051, 0.9633, 0.8059], ["O", 0.8428, 0.3464, 0.6933], ["O", 0.2042, 0.3485, 0.866], ["O", 0.7224, 0.1596, 0.7337], ["Al", 0.4024, 0.8768, 0.8323], ["O", 0.6525, 0.4806, 0.6931], ["O", 0.4999, 0.493, 0.6511], ["O", 0.465, 0.2899, 0.792], ["Al", 0.8891, 0.3865, 0.86], ["O", 0.2651, 0.2989, 0.916], ["O", 0.9113, 0.0, 0.7479], ["Zr", 0.0412, 0.2449, 0.8322], ["O", 0.9712, 0.8348, 0.8731], ["O", 0.3487, 0.3458, 0.6933], ["O", 0.0062, 0.4418, 0.7556], ["Al", 0.053, 0.7307, 0.7317], ["O", 0.7753, 0.1045, 0.9596], ["Al", 0.9843, 0.3489, 0.6713], ["O", 0.6551, 0.1412, 0.906], ["O", 0.1521, 0.0448, 0.9139], ["Zr", 0.311, 0.0154, 0.9293], ["O", 0.6926, 0.8263, 0.9621], ["Zr", 0.6061, 0.7277, 0.8215], ["Zr", 0.8698, 0.9357, 0.8768], ["Al", 0.3512, 0.4697, 0.7794], ["O", 0.442, 0.0431, 0.7548], ["O", 0.4905, 0.5679, 0.905], ["O", 0.0966, 0.8859, 0.7136], ["O", 0.77, 0.9757, 0.6968], ["Zr", 0.1735, 0.6821, 0.9341], ["O", 0.2512, 0.3494, 0.8086], ["Al", 0.8267, 0.9774, 0.9427], ["O", 0.7014, 0.3147, 0.9584], ["O", 0.4939, 0.5256, 0.9611], ["O", 0.6479, 0.3777, 0.7519], ["O", 0.6495, 0.3362, 0.653], ["Al", 0.6507, 0.1451, 0.9449], ["O", 0.6621, 0.9252, 0.7658], ["Al", 0.3546, 0.274, 0.8206], ["O", 0.1812, 0.8768, 0.6541], ["Zr", 0.2419, 0.1856, 0.8786], ["O", 0.6633, 0.5972, 0.8504], ["O", 0.0064, 0.6406, 0.9083], ["O", 0.3794, 0.6931, 0.6544], ["Zr", 0.6679, 0.6487, 0.9336], ["O", 0.9815, 0.7853, 0.7613], ["O", 0.9237, 0.5821, 0.7152], ["Al", 0.5054, 0.5136, 0.8696], ["O", 0.4164, 0.1511, 0.8954], ["Al", 0.7458, 0.5032, 0.8425], ["O", 0.7064, 0.8701, 0.8518], ["O", 0.3234, 0.9004, 0.8004], ["Al", 0.6173, 0.4529, 0.7819], ["O", 0.3555, 0.1786, 0.6544], ["O", 0.2302, 0.5638, 0.9059], ["O", 0.5337, 0.5546, 0.7892], ["Al", 0.7547, 0.0156, 0.7331], ["O", 0.8842, 0.1829, 0.6518], ["O", 0.776, 0.5473, 0.8035], ["Zr", 0.24, 0.5456, 0.862], ["O", 0.2593, 0.0996, 0.8328], ["O", 0.054, 0.4399, 0.8402], ["Al", 0.831, 0.1928, 0.8959], ["Al", 0.5008, 0.3259, 0.6765], ["O", 0.5376, 0.6611, 0.6953], ["O", 0.1599, 0.4015, 0.6528], ["Al", 0.9221, 0.0857, 0.6769], ["Zr", 0.1919, 0.0209, 0.6781], ["O", 0.3063, 0.638, 0.9602], ["O", 0.6836, 0.7964, 0.6518], ["O", 0.2481, 0.8452, 0.9039], ["O", 0.1747, 0.3239, 0.9618], ["O", 0.993, 0.0379, 0.9607], ["Zr", 0.8302, 0.389, 0.7347], ["O", 0.3189, 0.6053, 0.7697], ["O", 0.4332, 0.6001, 0.8485], ["O", 0.0559, 0.811, 0.8197], ["O", 0.4995, 0.0237, 0.8519], ["O", 0.7937, 0.8355, 0.9156], ["Al", 0.8268, 0.9664, 0.7825], ["Zr", 0.3241, 0.4853, 0.9349], ["Zr", 0.4198, 0.8483, 0.7664], ["O", 0.2213, 0.4819, 0.7144], ["O", 0.4832, 0.031, 0.958], ["O", 0.8021, 0.812, 0.7999], ["Zr", 0.3793, 0.1969, 0.7489], ["Al", 0.8053, 0.4784, 0.6732], ["O", 0.546, 0.9878, 0.6533], ["O", 0.1853, 0.1282, 0.7224], ["O", 0.8113, 0.6354, 0.6544]]}, "definitions": "The barrier for holes is the channel's valence edge less the insulator's, and that for electrons is the insulator's conduction edge less the channel's. By our own rule, the glass's valence edge passes over one filled level for every 20 anions, which in oxides usually puts it 0.2 to 0.7 eV under the highest, and with nitrogen can put it further. Its conduction edge passes over up to as many empty levels that are spread over fewer than ten atoms.", "run_times": ["r²SCAN and HSE06 on the channel's crystal (4 atoms): 11 s on 16 vCPUs (Intel Xeon).", "melt, quench and vibrations of the glass with PET-MAD, 6 runs (108 atoms): 985 to 3,198 s each on 4 vCPUs (AMD EPYC, Intel Xeon).", "r²SCAN relaxation of the glass in the DFT code, 6 runs (108 atoms): 69 to 282 s each on 16 vCPUs (AMD EPYC, Intel Xeon).", "levels of the glass in the DFT code, once with HSE06 and twice with dielectric-dependent PBE0, 6 runs (108 atoms): 236 to 320 s each on 16 vCPUs (AMD EPYC).", "melt and quench of the insulator on the channel with PET-MAD, 10 runs (293 atoms): 756 to 1,630 s each on 16 vCPUs (AMD EPYC, Intel Xeon).", "r²SCAN relaxation of the stack in the DFT code, 10 runs (383 atoms): 380 to 723 s each on 16 vCPUs (AMD EPYC, Intel Xeon)."]}